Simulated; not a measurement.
{"formula": "BaCd2Si3O9", "space_group": "P-1", "property": "relaxed structure and formation energy", "method": {"name": "r²SCAN", "program": "dft", "known_error": "On oxides and halides in our tests, it missed measured formation enthalpies by 0.07 eV per atom and volumes by 1% on average. Its competing phases and elements may have used any of our builds. Put on one zero, their energies agreed within 0.13 meV per atom in nine of ten, but about one magnetic run in fifty ended in another state."}, "notes": ["A learned potential took the relaxation's first steps, and DFT finished it. No distortion of lower symmetry was looked for, except any that an order of spins or orbitals brings, so the crystal may be unstable against one.", "The hull is built from a list of measured and predicted phases of these elements, in the same method. Most of those were relaxed by a learned potential and then loosely by DFT, which in a few left the potential's cell as it was.", "A label such as Cd1 counts that element's sites, in the structure's order.", "The formation energy is relative to bcc Ba, hcp Cd, diamond Si and O₂ molecules.", "Our list of phases has no other structure of this formula, so none was compared.", "The gap in r²SCAN is typically 20 to 30% too narrow, by our tests."], "structure": {"cell": {"a": 6.581, "b": 6.825, "c": 9.447, "alpha": 88.63, "beta": 70.85, "gamma": 77.68}, "sites": [["Ba", "2i", 0.1709, 0.454, 0.1558], ["Cd", "2i", 0.2156, 0.9378, 0.8257], ["Cd", "2i", 0.2941, 0.204, 0.4808], ["Si", "2i", 0.2184, 0.7428, 0.4781], ["Si", "2i", 0.3015, 0.9434, 0.187], ["Si", "2i", 0.3792, 0.4033, 0.7722], ["O", "2i", 0.0091, 0.6685, 0.5823], ["O", "2i", 0.1434, 0.8729, 0.3464], ["O", "2i", 0.1551, 0.0164, 0.0819], ["O", "2i", 0.2266, 0.6, 0.8705], ["O", "2i", 0.2353, 0.2691, 0.7255], ["O", "2i", 0.3316, 0.871, 0.5601], ["O", "2i", 0.4134, 0.5509, 0.3732], ["O", "2i", 0.4186, 0.1117, 0.2231], ["O", "2i", 0.4881, 0.7294, 0.1197]], "relaxed_in": "r²SCAN", "before_relaxation": {"source": "a guess, made by putting other elements into another crystal's structure, and relaxing or resizing it with learned potentials", "space_group": "P-1", "cell": {"a": 6.572, "b": 6.822, "c": 9.464, "alpha": 88.71, "beta": 70.8, "gamma": 77.78}, "sites": [["Ba", "2i", 0.1717, 0.4521, 0.1552], ["Cd", "2i", 0.2158, 0.9391, 0.8253], ["Cd", "2i", 0.2945, 0.2051, 0.4806], ["Si", "2i", 0.2171, 0.7433, 0.4792], ["Si", "2i", 0.3005, 0.9428, 0.1881], ["Si", "2i", 0.38, 0.4042, 0.7715], ["O", "2i", 0.0074, 0.6685, 0.5831], ["O", "2i", 0.1423, 0.8738, 0.3478], ["O", "2i", 0.1541, 0.0147, 0.0831], ["O", "2i", 0.2288, 0.6009, 0.8702], ["O", "2i", 0.2354, 0.2704, 0.7249], ["O", "2i", 0.3307, 0.8716, 0.561], ["O", "2i", 0.4116, 0.5509, 0.374], ["O", "2i", 0.4191, 0.1114, 0.2221], ["O", "2i", 0.4868, 0.7286, 0.1208]]}}, "values": {"formation_energy_eV_per_atom": -2.66, "energy_above_hull_meV_per_atom": 0, "cohesive_energy_eV_per_atom": 5.58, "band_gap_eV": 3.79, "gap_is_direct": false, "least_direct_gap_eV": 3.9, "density_g_per_cm3": 5.01, "volume_Å3_per_atom": 13.04, "magnetic_order": "none", "dimensions_of_bonding": 3, "is_polar": false, "nearest_neighbours_Å": {"Si–O": 1.58, "Cd–O": 2.25, "Ba–O": 2.57}, "neighbours": {"Ba": "10 O at 2.57 to 3.35 Å [2 more O at 3.83 to 3.87 Å]", "Cd1": "6 O at 2.25 to 2.44 Å [CdO₆ octahedron, angles 77 to 108°]", "Cd2": "7 O (5 at 2.25 to 2.36 and 2 at 2.72 to 2.96 Å) [1 more O at 3.10 Å]", "Si1, Si2 and Si3": "4 O at 1.58 to 1.69 Å [SiO₄ tetrahedron, angles 101 to 117°]", "O1": "1 Si at 1.58 Å, 1 Cd at 2.26 Å (Si–O–Cd 112°) and 1 Ba at 2.57 Å", "O2": "2 Si at 1.65 and 1.66 Å (129° apart), 2 Cd at 2.96 and 3.10 Å and 1 Ba at 3.35 Å", "O3 and O5": "1 Si at 1.60 to 1.61 Å, 2 Cd at 2.25 to 2.44 Å and 1 Ba at 2.82 to 3.11 Å", "O4": "1 Si at 1.60 Å, 1 Cd at 2.32 Å (Si–O–Cd 131°) and 2 Ba at 2.79 and 2.81 Å", "O6": "1 Si at 1.62 Å and 3 Cd (1 at 2.31, 1 at 2.36 and 1 at 2.39 Å)", "O7": "2 Si at 1.67 and 1.69 Å (120° apart), 1 Cd at 2.72 Å and 1 Ba at 3.14 Å", "O8": "1 Si at 1.61 Å, 2 Cd at 2.25 and 2.35 Å and 1 Ba at 2.74 Å", "O9": "2 Si at 1.68 Å (121° apart) and 2 Ba at 2.92 and 3.03 Å"}, "shortest_distances_of_other_pairs_Å": {"Si–Si": 2.91, "Cd–Si": 3.21, "Ba–Si": 3.38, "Cd–Cd": 3.52, "Ba–Cd": 3.71}, "lowest_mixture_of_other_formulas": [{"formula": "BaSi2O5", "space_group": "Pnma", "share_of_atoms": 0.533, "formation_energy_eV_per_atom": -3.175, "structure_is_from": "the Materials Project"}, {"formula": "Cd2SiO4", "space_group": "Fddd", "share_of_atoms": 0.467, "formation_energy_eV_per_atom": -2.073, "structure_is_from": "the Materials Project"}], "energy_above_that_mixture_meV_per_atom": 0}, "notes_on_the_results": {"notes": ["Through its 10 O, Ba shares a face with 1 Cd, edges with 2 Ba, 2 Cd and 6 Si, and corners with 4 Cd and 2 Si. Through its 6 O, Cd1 shares edges with 1 Ba and 3 Cd, and corners with 4 Ba and 6 Si. Through its 7 O, Cd2 shares a face with 1 Ba, edges with 1 Ba, 3 Cd and 1 Si, and corners with 7 Si. Through its 4 O, Si1 shares edges with 1 Ba and 1 Cd, and corners with 1 Ba, 4 Cd and 2 Si (Si–O–Si 120 to 129°). Through its 4 O, Si2 shares edges with 2 Ba, and corners with 1 Ba, 5 Cd and 2 Si (Si–O–Si 121 to 129°). Through its 4 O, Si3 shares edges with 3 Ba, and corners with 4 Cd and 2 Si (Si–O–Si 120 to 121°).", "The relaxed crystal is itself among the listed phases, one built by analogy with a form of BaCa₂Si₃O₉.", "No moments survive from a start with parallel spins.", "The band gap is indirect, from the zone-boundary point k = (0, 0, 0.5) to Γ. The least direct gap lies at Γ. Here k is in the reciprocal axes of the conventional cell."]}, "run_times": {"relaxation_and_ground_state": ["The learned potential PET-MAD, first guess at the structure, which DFT may not use (30 atoms): 10 s on 4 vCPUs (AMD EPYC).", "r²SCAN single point, 2 runs (30 atoms): 17 s (24 k-points, spin-polarised) and 36 s (120 k-points) on 16 vCPUs (Intel Xeon).", "r²SCAN relaxation (30 atoms, 24 k-points, 6 steps): 13 s on 16 vCPUs (Intel Xeon).", "r²SCAN single point with band energies, 2 runs (30 atoms, 24 k-points): 8 s (bands at 14 k-points) and 31 s (bands at 104 k-points) on 16 vCPUs (Intel Xeon).", "Together these used 29 vCPU-minutes."]}}